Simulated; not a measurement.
{"formula": "Cs3RbCu2P2", "space_group": "Pm", "property": "spin–orbit splittings at the band edges", "method": {"name": "r²SCAN with spin–orbit coupling", "program": "dft", "known_error": "In our tests on 11 semiconductors with no atom heavier than tellurium, r²SCAN's split-off energies were typically 5% under the measured ones (in Carrier and Wei, arXiv:cond-mat/0403409), while its gaps are usually too narrow, and its spin splittings have had only one test against measurement (Sakano et al., arXiv:1205.3005)."}, "notes": ["The bands, and so the gap, were made self-consistent with spin–orbit coupling, with no atom moved.", "Coordinates of k are in the reciprocal axes of the conventional cell."], "caution": "The crystal's structure or ground state is in some doubt; see the notes after the results.", "values": {"r²SCAN_gap_without_the_coupling_eV": 0.91, "r²SCAN_gap_with_the_coupling_eV": 0.91, "valence_top_at": "Γ", "conduction_bottom_at": "zone-boundary point k = (0, 0, 0.5)", "valence_spin_splitting_meV": 0, "valence_spin_splitting_coefficient_α_eV_Å": "under 0.05", "conduction_spin_splitting_meV": 0, "conduction_spin_splitting_coefficient_α_eV_Å": "under 0.05"}, "structure": {"cell": {"a": 6.276, "b": 6.136, "c": 6.919, "beta": 111.01}, "sites": [["Cs", "1a", 0, 0, 0], ["Cs", "1a", 0.3501, 0, 0.6751], ["Cs", "1b", 0.0841, 0.5, 0.3435], ["Rb", "1b", 0.743, 0.5, 0.666], ["Cu", "2c", 0.543, 0.2475, 0.1769], ["P", "1a", 0.7428, 0, 0.403], ["P", "1b", 0.3585, 0.5, 0.9478]], "relaxed_in": "r²SCAN+rVV10", "starting_structure": "a calculated one from the Open Quantum Materials Database"}, "ground_state": {"method": "r²SCAN+rVV10", "program": "dft", "energy_above_hull_meV_per_atom": 4, "magnetic_order": "none"}, "notes_on_the_results": {"notes": ["Without the coupling, neither edge is a threefold level that lies clear of the other bands, so no split-off energy is given.", "Spins at the valence edge: the band's two branches lie within 1 meV of each other. Near Γ they have no splitting that is linear in k, or one with a coefficient under 0.05 eV Å. The fit gives about 0.037, which is too small to be resolved here.", "Spins at the conduction edge: the band's two branches lie within 1 meV of each other. Near the zone-boundary point k = (0, 0, 0.5) they have no splitting that is linear in k, or one with a coefficient under 0.05 eV Å. The fit gives about 0.012, which is too small to be resolved here.", "The remaining notes are on the crystal's structure and ground state.", "At its size, the gap in r²SCAN+rVV10 is typically 20 to 40% too narrow, by our tests, and can be under half the real one."]}, "run_times": {"this_property": ["r²SCAN single point, 2 runs (8 atoms): 8 s (36 k-points) and 28 s (150 k-points) on 4 vCPUs (Intel Xeon).", "r²SCAN single point with band energies (8 atoms, 36 k-points, bands at 114 k-points): 14 s on 16 vCPUs (Intel Xeon).", "r²SCAN single point with band energies (8 atoms, 36 k-points, bands at 21 k-points): 18 s on 4 vCPUs (Intel Xeon).", "r²SCAN+SOC single point with band energies (8 atoms, 36 k-points, with a search for the band edges over many further k-points): 53 s on 16 vCPUs (Intel Xeon).", "Together these used 21 vCPU-minutes."]}}